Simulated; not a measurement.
{"formula": "Na2(H2SeO3)(SeO4)·H2O", "space_group": "Cmc2_1", "property": "spin–orbit splittings at the band edges", "method": {"name": "r²SCAN with spin–orbit coupling", "program": "dft", "known_error": "In our tests on 11 semiconductors with no atom heavier than tellurium, r²SCAN's split-off energies were typically 5% under the measured ones (in Carrier and Wei, arXiv:cond-mat/0403409), while its gaps are usually too narrow, and its spin splittings have had only one test against measurement (Sakano et al., arXiv:1205.3005)."}, "notes": ["The bands, and so the gap, were made self-consistent with spin–orbit coupling, with no atom moved.", "Coordinates of k are in the reciprocal axes of the conventional cell.", "The remaining notes are on the crystal's structure and ground state.", "The gap in r²SCAN is typically 20 to 30% too narrow, by our tests."], "structure": {"cell": {"a": 6.868, "b": 11.12, "c": 9.557}, "sites": [["Na", "8b", 0.2377, 0.1708, 0], ["H", "4a", 0, 0.1733, 0.244], ["H", "4a", 0, 0.3087, 0.2228], ["H", "8b", 0.2309, 0.4173, 0.9797], ["Se", "4a", 0, 0.093, 0.6761], ["Se", "4a", 0, 0.44, 0.805], ["O", "4a", 0, 0.0987, 0.8466], ["O", "4a", 0, 0.2282, 0.6066], ["O", "4a", 0, 0.2333, 0.1709], ["O", "4a", 0, 0.4244, 0.3762], ["O", "8b", 0.1966, 0.0198, 0.6213], ["O", "8b", 0.1942, 0.3691, 0.894]], "relaxed_in": "r²SCAN", "starting_structure": "a calculated one from the Materials Project"}, "values": {"r²SCAN_gap_without_the_coupling_eV": 5.13, "r²SCAN_gap_with_the_coupling_eV": 5.12, "valence_top_at": "near k = (0.68, 0.01, 0)", "conduction_bottom_at": "near k = (0.44, 0.42, 0)", "valence_spin_splitting_meV": 3, "conduction_spin_splitting_meV": 7, "conduction_spin_splitting_coefficient_α_eV_Å": "under 0.05"}, "ground_state": {"method": "r²SCAN", "program": "dft", "energy_above_hull_meV_per_atom": 0, "magnetic_order": "none"}, "notes_on_the_results": {"notes": ["Without the coupling, neither edge is a threefold level that lies clear of the other bands, so no split-off energy is given.", "Spins at the valence edge: the band's two branches lie 2.6 meV apart. The edge is a valley away from the k-points at which time reversal makes them meet, so it has no Rashba coefficient.", "Spins at the conduction edge: the band's two branches lie 6.7 meV apart. The edge lies 0.074 Å⁻¹ from the zone-boundary point k = (0.5, 0.5, 0), where time reversal makes them meet, and 1.5 meV lower than the band there. Near that point they have no splitting that is linear in k, or one with a coefficient under 0.05 eV Å."]}, "run_times": {"this_property": ["r²SCAN+SOC single point with band energies (32 atoms, 24 k-points, with a search for the band edges): 18 min on 16 vCPUs (Intel Xeon)."]}}